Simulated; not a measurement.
{"formula": "Cr3Nb(PO4)6", "space_group": "R3", "property": "magnetic ordering temperature, exchange couplings and magnons", "method": {"name": "r²SCAN+U (U = 1 eV on Cr) fit to collinear orders' energies, with a classical Monte Carlo", "program": "The DFT code and UppASD 6.0.2", "known_error": "On oxides and fluorides with a U it was mostly too low, and came within a quarter of the measured ordering temperature for 7 of 9 in our first test but only 1 of 11 in a second, where it gave 0.1 to 2 times the measured one, and it was far too high for a ferromagnetic iodide."}, "notes": ["The couplings are from the energies of collinear orders, with the relaxed crystal held. 20 runs were made, in cells of up to 68 atoms. The k-meshes have 49 to 98 points.", "The Curie–Weiss temperature is much rougher than an ordering temperature, and can have the wrong sign where couplings compete.", "A coupling's neighbours are the number of such pairs that an atom of its first site has, on average.", "With a U the couplings and magnons may still be too strong. Classical spins order too low, which can hide that in the temperature.", "An element's sites are numbered as they come in the structure.", "The remaining notes are on the crystal's structure and ground state.", "r²SCAN+U can choose the wrong magnetic order, or give one to a crystal that really has none."], "caution": "Some of these results are doubtful; see the notes after them.", "values": {"curie_temperature_K": 157, "mean_field_temperature_K": 249, "curie_weiss_temperature_K": 218, "model_keeps_the_order": true, "magnon_bandwidth_meV": 180, "spin_wave_stiffness_meV_Å2": 271, "exchange_stiffness_pJ_per_m": 1.3, "mean_spins_with_what_they_induce_μB": {"Cr1": 1.6, "Cr2": 1.7, "Cr3": 1.8}, "chief_couplings": [{"pair": "Cr1–Cr2", "distance_Å": 4.65, "neighbours": 1, "J_meV": 23.2}, {"pair": "Cr1–Cr2", "distance_Å": 5.46, "neighbours": 3, "J_meV": 13.5}, {"pair": "Cr2–Cr3", "distance_Å": 4.89, "neighbours": 3, "J_meV": 3.7}, {"pair": "Cr2–Cr3", "distance_Å": 6.32, "neighbours": 1, "J_meV": -1.1}, {"pair": "Cr1–Cr3", "distance_Å": 5.96, "neighbours": 3, "J_meV": 5.2}, {"pair": "Cr1–Cr3", "distance_Å": 6.07, "neighbours": 3, "J_meV": 2.4}, {"pair": "Cr1–Cr1", "distance_Å": 8.31, "neighbours": 6, "J_meV": -1.6}, {"pair": "Cr2–Cr2", "distance_Å": 8.69, "neighbours": 6, "J_meV": -0.8}, {"pair": "Cr3–Cr3", "distance_Å": 8.69, "neighbours": 6, "J_meV": -0.6}]}, "structure": {"cell": {"a": 8.313, "c": 21.747}, "sites": [["Cr", "3a", 0, 0, 0], ["Cr", "3a", 0, 0, 0.2137], ["Cr", "3a", 0, 0, 0.5041], ["Nb", "3a", 0, 0, 0.721], ["P", "9b", 0.0061, 0.2879, 0.6067], ["P", "9b", 0.011, 0.7287, 0.1105], ["O", "9b", -0.0135, 0.7996, 0.7703], ["O", "9b", 0.018, 0.8232, 0.0494], ["O", "9b", 0.0641, 0.2142, 0.2612], ["O", "9b", 0.0753, 0.2112, 0.5558], ["O", "9b", 0.1479, 0.4716, 0.3338], ["O", "9b", 0.1546, 0.4919, 0.6144], ["O", "9b", 0.1928, 0.7322, 0.8292], ["O", "9b", 0.2028, 0.7545, 0.123]], "relaxed_in": "r²SCAN+U (U = 1 eV on Cr)", "starting_structure": "a calculated one from the Alexandria database"}, "ground_state": {"method": "r²SCAN+U", "program": "dft", "energy_above_hull_meV_per_atom": 55, "magnetic_order": "ferromagnetic"}, "notes_on_the_results": {"notes": ["Those differ slightly, which adds to the error of any difference between the runs, and can by itself fail a check.", "They are fitted to E = −Σ J e·e over pairs of unit vectors, so a positive J favours parallel spins. There are 12 couplings, out to 8.7 Å, which take in those of longer bonds. Of the couplings, 3 are too small to tell from none, and taken as none. The fit misses the energies by 0.60 meV per spin, where those energies span 58 meV per spin. With only 7 of the couplings it misses by 1.3, so the others may be standing in for something else, and the results are rough. In this method it is a metal, whose couplings can reach much further than these cells show, so the fit is rougher than an insulator's.", "All of one atom's couplings add up to: Cr1 +76.8, Cr2 +68.8, Cr3 +29.5 meV.", "In the model this order is stable against every small turn, so no spiral, canting or other order lies lower.", "The magnons are from linear spin-wave theory without anisotropy. The higher magnons would be broadened by the electrons' spin flips.", "With the same couplings, quantum spins that all had one S would have mean-field and Curie–Weiss temperatures (S + 1)/S times as large as these classical ones. But the model's moments differ in size, and if the real spins do too, no such factor holds.", "The remaining notes are on the crystal's structure and ground state.", "The Cr ions lie on a symmetry axis and, by a rough count from the net moment, may have their d level partly filled, and no run started from a Jahn–Teller distortion that alternates from ion to ion. So r²SCAN+U could have missed a gap that needs such a distortion, or an order of the orbitals or charges.", "In our tests on oxides of tetravalent or pentavalent Cr, so narrow a gap in r²SCAN with a U was typically a quarter of HSE06's. So it may be several times too narrow, though the only one that we could set against measurement was too wide."]}, "run_times": {"this_property": ["r²SCAN+U single point, 16 runs (spin-polarised): from 24 s (34 atoms, 98 k-points) to 4.8 min (68 atoms, 54 k-points) on 16 vCPUs (AMD EPYC), summing to 35 min.", "r²SCAN+U single point, 4 runs (spin-polarised): from 58 s (34 atoms, 98 k-points) to 3.5 min (68 atoms, 49 k-points) on 16 vCPUs (AMD EPYC), summing to 11 min.", "UppASD, classical Heisenberg Monte Carlo temperature scan with the model's ground state and spin waves (3 spins and 23 couplings per cell, supercells of some thousands of spins): 19 s on 16 vCPUs (AMD EPYC).", "Together these used 12 vCPU-hours."]}}